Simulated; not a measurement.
{"material": "amorphous Ta₅₉Ti₂₃Te₁₈ oxide", "family": "optical oxide films and glasses", "design": {"base": "Ta", "second": "Ti", "second_percent": 23, "third": "Te", "third_percent": 18, "fourth": null, "fourth_percent": 0}, "nominal_atomic_percent": {"O": 69.65, "Ta": 17.91, "Te": 5.46, "Ti": 6.98}, "method": "One cell of this glass, which learned potentials quenched from the melt and DFT then relaxed. One cell's values scatter about the glass's. Springs kept the hot anions from pairing. So fast a quench leaves more disorder than a real glass has, and the composition may really crystallise or unmix. VASP then calculated the cells in r²SCAN+rVV10 at one k-point, without spin. A cell counts as relaxed if no force is over 0.15 eV/Å. A learned potential proposes how the ions follow a strain or a field, and directions in which it slides are pinned. That can leave one cell's modulus a fifth too high. The moduli are Voigt's averages, an upper bound. Neighbours are counted within 1.32 times the cation's usual distance to its three nearest anions, and their means are over the cations. The mean bond length averages each kind of bond's median. The formation energy is from the elements' crystals and molecules, whose runs had their own cutoff and k-meshes, with no correction. The electrons' responses are plain r²SCAN's. The spectrum is of independent electrons on a finer mesh, with the empty bands raised by HSE06's shift. Tauc's line is fitted where α is 30,000 to 200,000 per cm, and no gap is given where it ends well below the cells' lowest transitions. The index is at 633 nm, from ε∞ in a finite field, with that spectrum's dispersion.", "check_against_measurements": {"summary": "Against measurements on dense films and bulk glasses of oxides and oxynitrides, this method's mean error, and its root-mean-square error in a change, were: density 1% low and 5% (45 cases); Young's modulus 18% low and 21% (29 cases); index 1% high and 3% (34 cases); dielectric constant κ 3% low and 37% (76 cases); Tauc gap 13% low and 23% (31 cases, and 1 with no value). Over amorphous materials of all sorts, they were 1% high and 2% for 50 bond lengths, and 1% high and 13% for 53 coordination numbers. No formation energy or thermal conductivity was compared.", "properties": {"density": {"bar": "met", "least_change_taken_as_resolved": "12%"}, "Young's modulus": {"bar": "missed, with an error in a change of 21% (23% among films), against a bar of 11% and 64% for predicting no change", "least_change_taken_as_resolved": "26%"}, "refractive index": {"bar": "missed, with an error in a change of 4.1% among films, against a bar of 3.5% and 19% for predicting no change", "least_change_taken_as_resolved": "7%"}, "dielectric constant κ": {"bar": "missed, with an error in a change of 37% (45% among films), against a bar of 15% and 90% for predicting no change", "least_change_taken_as_resolved": "57%"}, "Tauc gap": {"bar": "missed, with an error in a change of 23%, against a bar of 9% and 39% for predicting no change", "least_change_taken_as_resolved": "26%"}, "mean bond length": {"bar": "missed, with an error in a change of 2.7% among films, against a bar of 2% and 22% for predicting no change", "least_change_taken_as_resolved": "4%"}, "mean coordination number": {"bar": "missed, with an error in a change of 13% (15% among films), against a bar of 10% and 69% for predicting no change", "least_change_taken_as_resolved": "17%"}}}, "atoms_in_the_cell": {"O": 69, "Ta": 18, "Te": 5, "Ti": 7}, "density_g_per_cm3": 6.273, "youngs_modulus_gpa": 71.773, "mean_coordination": 5.2, "mean_bond_length_angstrom": 1.941, "formation_energy_ev_per_atom": -2.795, "static_dielectric_constant": 19.409, "refractive_index": 2.125, "tauc_gap_ev": 4.382, "bulk_modulus_gpa": 62.927, "shear_modulus_gpa": 27.396, "electronic_dielectric_constant": 4.311, "hse06_gap_between_levels_at_gamma_ev": 4.323, "failures": [], "structure_from_the_learned_potential": {"cubic_cell_side_angstrom": 11.247, "positions_angstrom": {"O": [[1.062, 11.168, 3.216], [4.163, 4.569, 2.14], [1.148, 1.218, 9.053], [11.18, 8.914, 4.432], [10.485, 6.133, 9.453], [1.591, 2.333, 4.724], [11.186, 2.557, 6.912], [0.801, 5.566, 0.422], [8.395, 4.261, 4.697], [3.872, 3.722, 4.598], [3.054, 10.499, 9.951], [5.801, 5.936, 10.96], [6.02, 7.8, 2.04], [3.255, 2.236, 7.496], [10.475, 0.402, 11.186], [0.825, 9.791, 0.71], [8.47, 0.698, 2.171], [5.284, 4.769, 7.268], [5.192, 9.026, 11.028], [5.445, 2.51, 0.94], [1.564, 10.905, 5.94], [11.102, 4.438, 4.861], [7.89, 6.809, 4.023], [7.747, 5.602, 8.698], [6.317, 11.178, 11.102], [10.351, 7.954, 11.044], [9.08, 1.742, 5.215], [2.242, 6.121, 4.167], [8.928, 5.117, 11.077], [9.705, 6.106, 2.248], [2.528, 9.17, 3.356], [5.776, 2.275, 6.137], [5.301, 10.812, 2.201], [4.881, 9.225, 4.575], [3.635, 7.146, 2.44], [2.314, 4.301, 6.48], [11.089, 1.954, 2.371], [1.504, 4.279, 2.611], [7.869, 0.224, 7.456], [6.867, 8.326, 6.158], [5.746, 7.223, 8.595], [1.766, 7.013, 9.543], [8.281, 2.966, 7.214], [8.884, 10.048, 9.572], [0.201, 7.94, 7.428], [6.322, 3.509, 9.627], [0.892, 7.445, 2.158], [5.071, 6.818, 4.683], [9.853, 4.988, 7.154], [6.565, 5.191, 2.303], [1.818, 1.01, 0.561], [2.346, 8.266, 5.864], [3.039, 2.098, 2.456], [5.135, 1.131, 9.4], [10.273, 10.201, 6.851], [3.993, 0.613, 4.533], [8.216, 1.967, 10.972], [3.258, 6.096, 0.445], [0.182, 9.736, 9.573], [10.033, 9.767, 2.16], [2.413, 3.591, 0.033], [1.214, 4.111, 8.967], [3.913, 5.039, 9.332], [8.798, 3.516, 2.076], [5.399, 9.866, 8.108], [7.314, 9.548, 3.254], [11.001, 3.072, 0.194], [8.105, 9.365, 0.596], [7.011, 0.379, 4.627]], "Ta": [[3.371, 7.771, 4.326], [4.922, 10.55, 9.8], [2.296, 5.186, 10.172], [5.871, 5.282, 9.1], [0.631, 9.252, 6.084], [6.356, 9.546, 1.198], [6.36, 1.954, 10.721], [10.276, 6.166, 0.468], [1.375, 2.709, 1.34], [8.27, 5.106, 3.066], [9.917, 9.837, 0.106], [1.687, 4.27, 4.696], [9.65, 2.131, 1.147], [1.304, 11.183, 10.394], [4.314, 3.392, 6.461], [9.75, 3.486, 5.952], [0.744, 9.384, 2.576], [5.08, 6.155, 1.412]], "Te": [[5.246, 8.211, 7.12], [8.715, 10.871, 3.674], [4.686, 2.895, 2.837], [9.584, 11.243, 8.273], [9.336, 4.631, 8.981]], "Ti": [[0.214, 7.754, 9.19], [2.056, 6.084, 2.025], [5.38, 10.874, 4.002], [7.537, 1.598, 6.252], [6.562, 7.884, 4.298], [1.459, 2.716, 7.883], [2.118, 0.651, 4.472]]}}, "structure_relaxed_by_dft": {"cubic_cell_side_angstrom": 11.219, "positions_angstrom": {"O": [[1.063, 11.152, 3.213], [4.134, 4.563, 2.112], [1.135, 1.2, 9.032], [11.136, 8.876, 4.416], [10.445, 6.103, 9.441], [1.594, 2.33, 4.738], [11.158, 2.529, 6.891], [0.816, 5.542, 0.416], [8.336, 4.233, 4.709], [3.859, 3.733, 4.561], [3.035, 10.43, 9.906], [5.811, 5.922, 10.933], [6.031, 7.786, 2.045], [3.254, 2.257, 7.486], [10.452, 0.407, 11.16], [0.844, 9.77, 0.706], [8.446, 0.709, 2.186], [5.287, 4.814, 7.222], [5.166, 8.982, 11.013], [5.407, 2.509, 0.937], [1.546, 10.883, 5.963], [11.051, 4.425, 4.819], [7.916, 6.812, 3.999], [7.762, 5.564, 8.684], [6.282, 11.14, 11.088], [10.317, 7.926, 11.037], [9.062, 1.723, 5.209], [2.231, 6.12, 4.146], [8.9, 5.079, 11.064], [9.725, 6.05, 2.272], [2.536, 9.165, 3.334], [5.739, 2.292, 6.106], [5.258, 10.811, 2.213], [4.866, 9.21, 4.57], [3.636, 7.138, 2.428], [2.337, 4.345, 6.45], [11.063, 1.936, 2.354], [1.503, 4.268, 2.606], [7.82, 0.216, 7.438], [6.857, 8.306, 6.126], [5.802, 7.226, 8.594], [1.765, 7.0, 9.515], [8.254, 2.944, 7.209], [8.857, 10.03, 9.536], [0.187, 7.905, 7.408], [6.295, 3.487, 9.583], [0.904, 7.431, 2.135], [5.079, 6.805, 4.619], [9.845, 4.958, 7.144], [6.537, 5.165, 2.318], [1.849, 0.995, 0.558], [2.335, 8.263, 5.856], [3.048, 2.104, 2.455], [5.112, 1.095, 9.363], [10.217, 10.182, 6.842], [3.977, 0.636, 4.536], [8.179, 1.941, 10.934], [3.259, 6.105, 0.426], [0.169, 9.692, 9.559], [10.018, 9.75, 2.15], [2.412, 3.581, 0.03], [1.202, 4.101, 8.923], [3.918, 5.023, 9.301], [8.772, 3.497, 2.082], [5.359, 9.807, 8.041], [7.292, 9.56, 3.253], [10.978, 3.069, 0.184], [8.08, 9.355, 0.604], [7.001, 0.409, 4.606]], "Ta": [[3.365, 7.769, 4.313], [4.904, 10.472, 9.755], [2.293, 5.16, 10.141], [5.876, 5.277, 9.074], [0.611, 9.222, 6.072], [6.332, 9.55, 1.21], [6.311, 1.934, 10.683], [10.253, 6.13, 0.48], [1.38, 2.676, 1.358], [8.25, 5.086, 3.079], [9.886, 9.81, 0.103], [1.683, 4.277, 4.676], [9.614, 2.126, 1.113], [1.307, 11.127, 10.381], [4.285, 3.436, 6.442], [9.743, 3.465, 5.927], [0.737, 9.365, 2.576], [5.078, 6.153, 1.41]], "Te": [[5.256, 8.142, 7.098], [8.685, 10.884, 3.699], [4.681, 2.918, 2.827], [9.533, 0.015, 8.245], [9.335, 4.591, 8.962]], "Ti": [[0.204, 7.722, 9.17], [2.067, 6.063, 2.002], [5.358, 10.867, 4.008], [7.487, 1.613, 6.252], [6.568, 7.869, 4.266], [1.457, 2.668, 7.885], [2.103, 0.644, 4.495]]}}, "run_times": ["melt and quench on the learned potential PET-MAD-S 1.6 (with VASP's single points, to correct its pressure), 6 runs (99 to 102 atoms): 7,339 to 13,269 s each on 4 vCPUs (AMD EPYC).", "r²SCAN+rVV10 relaxation in VASP, 6 runs (99 to 102 atoms): 537 to 2,819 s each on 16 vCPUs (AMD EPYC, Intel Xeon).", "r²SCAN response to a field in VASP, 4 runs (99 to 102 atoms): 2,335 to 2,915 s each on 16 vCPUs (AMD EPYC).", "r²SCAN+rVV10 force constants in VASP, 4 runs (99 to 102 atoms): 581 to 961 s each on 16 vCPUs (AMD EPYC, Intel Xeon).", "r²SCAN+rVV10 elastic constants in VASP, 6 runs (99 to 102 atoms): 992 to 2,675 s each on 16 vCPUs (AMD EPYC, Intel Xeon).", "HSE06 levels in VASP, 4 runs (99 to 102 atoms): 225 to 335 s each on 16 vCPUs (AMD EPYC, Intel Xeon).", "r²SCAN optical spectrum in VASP, 4 runs (99 to 102 atoms): 540 to 941 s each on 16 vCPUs (AMD EPYC, Intel Xeon)."]}